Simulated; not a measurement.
{"formula": "Y3In5S12", "space_group": "P2_1/m", "property": "band gap", "method": {"name": "HSE06, without phonons or spin–orbit coupling, but for the values that name the coupling", "program": "dft", "known_error": "In our tests on 150 semiconductors to which it gave 1 to 4 eV, HSE06 missed the measured gap by 0.3 eV on average, and was up to about 1 eV too narrow in ionic ones."}, "notes": ["HSE06's band edges were sought on its k-mesh, at points where the ground state's bands lie at or near their edges, and where its own levels pointed to a narrower gap. So a place that symmetry doesn't fix is usually taken from those bands, and is only rough.", "Coordinates of k are in the reciprocal axes of the conventional cell."], "structure": {"cell": {"a": 10.954, "b": 3.889, "c": 21.321, "beta": 96.06}, "sites": [["Y", "2e", 0.0294, 0.25, 0.4119], ["Y", "2e", 0.7131, 0.25, 0.7149], ["Y", "2e", 0.9149, 0.25, 0.2352], ["In", "2e", 0.2396, 0.25, 0.9413], ["In", "2e", 0.3507, 0.25, 0.6666], ["In", "2e", 0.5446, 0.25, 0.1745], ["In", "2e", 0.6509, 0.25, 0.527], ["In", "2e", 0.8339, 0.25, 0.8859], ["S", "2e", 0.0602, 0.25, 0.8591], ["S", "2e", 0.1347, 0.25, 0.038], ["S", "2e", 0.1647, 0.25, 0.2106], ["S", "2e", 0.2785, 0.25, 0.3875], ["S", "2e", 0.2918, 0.25, 0.7827], ["S", "2e", 0.4215, 0.25, 0.5526], ["S", "2e", 0.4866, 0.25, 0.2903], ["S", "2e", 0.6073, 0.25, 0.8424], ["S", "2e", 0.6206, 0.25, 0.0623], ["S", "2e", 0.7989, 0.25, 0.3491], ["S", "2e", 0.8759, 0.25, 0.5087], ["S", "2e", 0.9633, 0.25, 0.6842]], "relaxed_in": "r²SCAN", "starting_structure": "a calculated one from the Materials Cloud three-dimensional crystals database, as copied in the data set Massive Atomic Diversity"}, "values": {"band_gap_eV": 2.44, "gap_type": "indirect", "valence_top_at": "near k = (0, 0.14, 0.5)", "conduction_bottom_at": "Γ", "least_direct_gap_eV": 2.54, "least_direct_gap_at": "Γ", "band_gap_with_spin_orbit_eV": 2.44}, "ground_state": {"method": "r²SCAN", "program": "dft", "energy_above_hull_meV_per_atom": 11, "band_gap_eV": 1.97, "magnetic_order": "none"}, "notes_on_the_results": {"notes": ["At their nearest, the two edges' k-points lie 0.28 Å⁻¹ apart.", "Spin–orbit coupling doesn't change the gap in r²SCAN on this structure, and so is taken not to change HSE06's."]}, "run_times": {"this_property": ["HSE06 single point with band energies (40 atoms, 10 k-points, bands at 9 k-points): 84 s on 32 vCPUs (AMD EPYC).", "r²SCAN+SOC single point with band energies (40 atoms, 12 k-points, with a search for the band edges over many further k-points): 50 s on 16 vCPUs (AMD EPYC).", "Together these used 58 vCPU-minutes.", "Of these, the runs added for a study of the band edges with spin–orbit coupling (methods run: r²SCAN+SOC) used 13 vCPU-minutes.", "A calculation may also rest on runs that weren't added for it."]}}